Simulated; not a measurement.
{"material": "amorphous Si₈₁Ba₁₉ oxynitride with 77% N", "nominal_atomic_percent": {"Ba": 8.24, "N": 43.62, "O": 13.03, "Si": 35.11}, "how_its_cells_were_made": "The learned potential PET-MAD-S 1.6 cooled 6 melts of about 99 atoms (starting temperature 3900 to 4400 K) at 86 to 96 K/ps, with its pressure corrected to DFT's, to 45% of their starting temperature, and then to 300 K in a few ps. VASP, in r²SCAN+rVV10 without spin, then relaxed each glass's atoms and volume at 0 K. Springs kept the hot anions from pairing. So fast a quench leaves more disorder than a real glass has, and the composition may really crystallise or unmix.", "cell": "Number 6 of 6. One cell's values scatter about the glass's.", "atoms_in_the_cell": {"Ba": 8, "N": 44, "O": 12, "Si": 35}, "structure": {"method": "A learned potential's quench, last relaxed in r²SCAN+rVV10 by our DFT code.", "cubic_cell_side_angstrom": 11.113, "positions_angstrom": {"Ba": [[3.47, 0.54, 2.31], [6.48, 8.41, 2.32], [7.27, 3.82, 2.14], [9.88, 1.59, 10.46], [2.11, 10.52, 7.06], [10.44, 7.18, 3.48], [2.82, 8.06, 3.81], [8.37, 8.34, 6.2]], "N": [[10.26, 1.88, 4.85], [1.11, 3.28, 10.92], [0.86, 9.63, 2.23], [6.62, 10.07, 4.68], [2.33, 5.88, 6.89], [0.57, 4.32, 8.2], [6.7, 5.99, 9.91], [5.51, 10.52, 7.35], [6.53, 4.45, 7.47], [1.63, 1.69, 8.76], [6.69, 8.31, 8.14], [5.22, 2.85, 9.16], [0.17, 5.05, 1.71], [10.72, 6.04, 6.1], [1.42, 3.02, 6.08], [2.01, 8.62, 10.83], [4.69, 9.33, 9.98], [1.67, 0.43, 0.21], [4.05, 3.48, 6.56], [3.99, 2.73, 3.65], [9.8, 2.61, 2.1], [1.56, 0.54, 4.48], [7.74, 1.52, 3.56], [5.51, 1.18, 5.34], [7.99, 3.39, 9.69], [10.1, 11.04, 3.15], [8.02, 5.91, 5.17], [10.54, 9.99, 0.09], [3.03, 5.01, 4.55], [7.36, 0.73, 9.18], [0.3, 7.06, 8.73], [8.54, 6.09, 8.21], [1.2, 3.13, 3.36], [1.7, 5.69, 10.58], [8.7, 3.66, 6.13], [2.87, 4.77, 1.89], [5.07, 6.05, 2.96], [9.0, 8.82, 1.73], [4.33, 6.9, 0.26], [8.9, 7.84, 9.94], [4.32, 5.5, 8.62], [10.13, 5.16, 10.27], [8.02, 0.82, 6.37], [4.97, 4.53, 0.27]], "O": [[3.84, 9.89, 5.18], [0.46, 9.21, 4.86], [10.86, 7.32, 0.36], [10.41, 1.94, 7.49], [8.74, 5.98, 1.54], [6.14, 2.08, 0.19], [10.07, 4.64, 3.95], [3.97, 9.15, 1.59], [4.78, 6.42, 5.86], [3.45, 2.19, 0.03], [5.9, 4.14, 4.88], [3.94, 8.16, 7.65]], "Si": [[2.6, 4.32, 6.08], [1.6, 4.63, 0.83], [4.96, 3.99, 7.93], [1.13, 7.26, 10.32], [0.79, 2.69, 7.68], [1.16, 10.0, 0.46], [10.81, 3.76, 2.77], [5.04, 5.82, 10.19], [7.11, 0.62, 4.78], [9.6, 8.54, 0.17], [9.3, 2.07, 6.25], [5.23, 9.09, 8.44], [0.58, 4.53, 9.85], [0.54, 10.49, 3.84], [0.87, 2.07, 4.71], [9.4, 1.5, 3.35], [4.72, 5.46, 4.5], [2.77, 3.83, 3.32], [6.8, 2.21, 9.7], [3.87, 6.56, 7.31], [10.06, 5.71, 0.74], [4.78, 2.68, 5.12], [5.24, 10.54, 5.6], [1.98, 1.8, 10.42], [7.48, 7.26, 9.11], [9.52, 5.05, 5.46], [3.82, 8.58, 0.05], [0.67, 5.9, 7.37], [6.94, 0.36, 7.66], [7.25, 4.61, 5.96], [4.31, 5.61, 1.47], [9.81, 6.52, 9.21], [7.55, 4.77, 8.87], [10.23, 9.99, 1.86], [4.81, 2.95, 10.81]]}}, "density": {"method": "The volume that VASP's r²SCAN+rVV10 gave after the learned potential's quench.", "known_error": "It was 4% from the measured density (root mean square) in 45 oxide glasses and dense films.", "g_per_cm3": 3.5}, "thermal_conductivity": {"method": "Calculated by the harmonic theory of Allen and Feldman, in r²SCAN+rVV10 without spin, by our plane-wave PAW DFT code. That relaxed the cell's atoms again at its volume, to 0.003 eV/Å, and found its force constants by perturbation theory, at 500 eV and Γ. They were interpolated to 4×4×4 wavevectors, with the long-ranged forces of the Born charges. A mode's diffusivity sums its couplings to the others by the heat flux, and we gave that sum's delta function a Gaussian's standard deviation of 1.6 meV, which is four spacings of the lower half of the modes. The modes have Bose–Einstein statistics, and the structure is frozen at every temperature. Anharmonicity, the long free paths of sound waves, any electrons' heat and a film's interfaces are left out.", "known_error": "It usually reads low, and it failed its check on films. For about 55 bulk oxide glasses at room temperature, it gave a median 0.8 of the measured value, and 0.65 to 1.1 for eight in ten. About a quarter of those were measured as diffusivities, which we multiplied by our own heat capacities. For 19 oxide and nitride films the median was 0.8 too, but that range was 0.5 to 1.6, and it predicted the changes between one laboratory's films no better than assuming none. In–Zn and In–Ga–Zn oxides read 0.45 to 0.75, and no oxide of Hf or Zr could be checked. Other temperatures are nearly unchecked, and the cold values can be much lower still, as Si₃N₄'s was at 100 K.", "at_300_k_w_per_m_k": 0.787, "along_x_y_and_z_at_300_k_w_per_m_k": [0.827, 0.707, 0.827], "by_temperature_w_per_m_k": {"100 K": 0.315, "150 K": 0.486, "200 K": 0.616, "250 K": 0.714, "300 K": 0.787, "400 K": 0.887, "500 K": 0.948, "600 K": 0.988}}, "dielectric_response": {"method": "Perturbation theory in r²SCAN+rVV10 by our DFT code, on a shifted 2×2×2 mesh, with the ions' part from the harmonic modes at Γ. One soft mode can dominate that part in a cell.", "known_error": "These weren't themselves checked against measurements. In 356 oxide cells both constants were a median 2% above those of a method in VASP, whose static constant erred by about 25% against measured oxides. That one was 1.6 to 1.8 times too high for five of nine films with much La or Zr, and only 0.4 to 0.6 of the four highest measured constants, those of Nb₂O₅, SrTa₂O₆, LaLuO₃ and a bismuth borate.", "electronic_dielectric_constant": 3.62, "static_dielectric_constant": 10.1, "mean_born_charges_e": {"Ba": 2.72, "N": -2.35, "O": -2.08, "Si": 3.05}}, "run_times": ["r²SCAN+rVV10 relaxation, perturbation theory with a field and Allen–Feldman sums in our DFT code (99 atoms): 408 s on 16 vCPUs (AMD EPYC)."]}